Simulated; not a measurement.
{"formula": "In2AlP3", "space_group": "I-4m2", "property": "surface energy and band edges", "of": {"face": "(1 0 1)", "terminations": ["P, with Al at 0.29 Å beneath it as cut", "In, with P at 0.35 Å and In at 1.29 Å beneath it as cut"]}, "method": {"name": "r²SCAN on a slab", "program": "dft"}, "notes": ["The cut breaks 5.5 In–P (2.54 to 2.55 Å) and 2.8 Al–P (2.40 Å) bonds per nm², for the two new faces together.", "The slab's two sides differ, so its energy and stress are their means, and any pair of numbers is in the order of the terminations.", "The slab is bare and stoichiometric. A learned potential (PET-OMat) chose its cut.", "The remaining notes are on the crystal's structure and ground state.", "The gap in r²SCAN is typically 20 to 30% too narrow, by our tests."], "caution": "Some of these results are doubtful; see the notes after them.", "structure": {"cell": {"a": 4.067, "c": 17.308}, "sites": [["In", "4e", 0, 0, 0.3377], ["Al", "2a", 0, 0, 0], ["P", "2c", 0, 0.5, 0.25], ["P", "4f", 0, 0.5, 0.5737]], "relaxed_in": "r²SCAN", "starting_structure": "a calculated one, made by putting other elements into a structure from the Materials Project or the Crystallography Open Database and relaxing it with the learned potential PET-OMat", "slab": {"atoms": 36, "thickness_A": 23.8, "surface_cell": {"a": 4.07, "b": 9.12, "gamma": 102.9}}}, "values": {"mean_surface_energy_J_per_m2": null, "ionisation_energy_eV": null, "electron_affinity_eV": null}, "ground_state": {"method": "r²SCAN", "program": "dft", "energy_above_hull_meV_per_atom": 15, "magnetic_order": "none"}, "notes_on_the_results": {"notes": ["As cut, the slab has an electric field inside, from a polar cut or from charge that passes between its sides, and it wasn't relaxed. Another termination of this face needn't have one. Such a field tilts a slab's levels, and makes its energy depend on its thickness. So its figures are unreliable, and none is given as a value."], "on_the_method": {"known_error": "None applies, since it gives no value."}}, "run_times": {"this_property": ["The learned potential PET-OMat, first guess at the structure, which DFT may not use (6 atoms): 11 s on 4 vCPUs (AMD EPYC).", "The learned potential PET-OMat, screening and relaxations of candidate slabs, 4 runs (at most 128 atoms): from 22 s (1 face) to 3.1 min (13 faces) on 16 vCPUs, summing to 5.4 min.", "r²SCAN relaxation in a fixed cell, 6 runs (cell with vacuum): from 16 s (24 atoms, 9 k-points, 7 steps) to 32 s (54 atoms, 6 k-points, 6 steps) on 16 vCPUs (AMD EPYC), summing to 2.2 min.", "r²SCAN single point, 13 runs: from 17 s (36 atoms, 8 k-points, cell with vacuum) to 2.0 min (36 atoms, 100 k-points, cell with vacuum) on 16 vCPUs (AMD EPYC), summing to 10 min.", "r²SCAN single point, 12 runs: from 8 s (6 atoms, 96 k-points) to 86 s (6 atoms, 1,428 k-points) on 4 vCPUs (AMD EPYC), summing to 5.5 min.", "r²SCAN single point with band energies, 3 runs (cell with vacuum): from 41 s (36 atoms, 16 k-points, bands at 38 k-points) to 67 s (54 atoms, 10 k-points, bands at 21 k-points) on 16 vCPUs (AMD EPYC), summing to 2.7 min.", "r²SCAN single point with band energies, 2 runs (6 atoms, bands at 1 k-point): 6 s (64 k-points) and 6 s (75 k-points) on 4 vCPUs (AMD EPYC).", "HSE06 single point with band energies (6 atoms, 64 k-points, bands at 1 k-point): 12 s on 16 vCPUs (Intel Xeon).", "HSE06 single point, 3 runs (cell with vacuum): from 30 s (24 atoms, 9 k-points) to 55 s (36 atoms, 3 k-points) on 16 vCPUs (AMD EPYC), summing to 2.3 min.", "Together these used 6.5 vCPU-hours.", "These runs were for 6 cuts of its faces together."]}}